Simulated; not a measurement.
{"formula": "YbAl2", "space_group": "Fd-3m", "property": "relaxed structure and ground state", "method": {"name": "MS2", "program": "VASP 6.6.1", "in_general": "The crystal is relaxed with density functional theory in VASP, a plane-wave PAW code, using MS2, a meta-GGA functional, with spin. DFT starts from a learned potential's guess (PET-MAD or PET-OMat) where that lies near the starting structure, and from the starting structure too where the guess goes far. A few collinear magnetic orders are tried wherever a moment survives, and the relaxation keeps the starting symmetry unless such an order lowers it. All this is at 0 K, for perfectly ordered crystals, without zero-point energy, spin–orbit coupling, a Hubbard U or long-range dispersion forces. VASP gives the energies, forces and stresses, and our own optimiser moves the atoms and the cell, with the stress corrected for the finite cutoff. In our tests, runs on one structure settled in states up to 0.17 eV per atom apart, and volumes were up to 8% too small."}, "notes": ["Yb's 4f electrons are in the valence. Functionals often place such levels poorly, and we haven't tested MS2 on them."], "structure": {"origin_choice": 2, "cell": {"a": 7.788}, "sites": [["Yb", "8a", 0.125, 0.125, 0.125], ["Al", "16d", 0.5, 0.5, 0.5]], "relaxed_in": "MS2", "starting_structure": "a calculated one from the Materials Project", "before_relaxation": {"space_group": "Fd-3m", "origin_choice": 2, "cell": {"a": 7.973}, "sites": [["Yb", "8a", 0.125, 0.125, 0.125], ["Al", "16d", 0.5, 0.5, 0.5]]}}, "values": {"volume_Å3_per_atom": 19.68, "density_g_per_cm3": 6.38, "formation_energy_eV_per_atom": -0.465, "band_gap_eV": 0.0, "magnetic_order": "none"}, "notes_on_the_results": {"notes": ["Relaxed YbAl₂: space group Fd-3m, 6 atoms in the primitive cell, 19.68 Å³ per atom, 6.38 g/cm³", "Neighbours: Yb has 12 Al at 3.23 Å and 4 Yb at 3.37 Å. Al has 6 Al at 2.75 Å and 6 Yb at 3.23 Å [icosahedron].", "Formation energy: −0.465 eV per atom, from fcc Yb (space group Fm-3m) and fcc Al (space group Fm-3m).", "Magnetism: no moments. No lower state came from starting with parallel spins.", "Band gap (MS2): none, so it is a metal. The density of states at the Fermi level, averaged over about 0.1 eV, is 1.01 per eV per atom."]}, "run_times": {"this_calculation": ["VASP, MS2 single point, 4 runs (6 atoms): from 2.3 min (6×6×6 k-mesh, light settings) to 5.7 min (7×7×7 k-mesh) on 4 vCPUs (AMD EPYC), summing to 15 min.", "The learned potential PET-OMat, finite-difference Hessian to precondition DFT's relaxation (6 atoms): 9 s on 4 vCPUs (AMD EPYC).", "VASP, MS2 relaxation (6 atoms, 6×6×6 k-mesh, 5 steps): 23 min on 4 vCPUs (AMD EPYC).", "VASP, MS2 single point with band energies (6 atoms, 7×7×7 k-mesh, bands at 45 k-points): 7.3 min on 4 vCPUs (AMD EPYC).", "Together these used 3.0 vCPU-hours."]}}